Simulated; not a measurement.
{"formula": "HfCuGaGe", "space_group": "P4/nmm", "property": "electric field gradients and quadrupole couplings", "method": {"name": "r²SCAN", "program": "dft", "known_error": "In our tests on 74 crystals, 83 quadrupole couplings of various elements lay typically 10% from the measured ones, and within 25% four times in five, though small ones can be far off."}, "notes": ["The gradients are for atoms at rest. Vzz is the tensor's principal value of largest size. A coupling is the size of eQVzz/h, for the isotope's tabulated quadrupole moment Q (Stone, IAEA, INDC(NDS)-0833, 2021).", "Spin–orbit coupling is left out, which can move the gradients at and beside Hf. In our tests it moved some heavy elements' by next to nothing, and Bi's in Bi₂Se₃ by over half."], "caution": "Some of these results are doubtful; see the notes after them.", "structure": {"origin_choice": 2, "cell": {"a": 3.798, "c": 8.95}, "sites": [["Hf", "2c", 0.25, 0.25, 0.2483], ["Cu", "2a", 0.75, 0.25, 0], ["Ga", "2b", 0.75, 0.25, 0.5], ["Ge", "2c", 0.25, 0.25, 0.8127]], "relaxed_in": "r²SCAN", "starting_structure": "a calculated one from the Alexandria database"}, "values": {"sites": {"Hf": {"Vzz_1e21_V_per_m2": 1.29, "asymmetry": 0.0, "isotope": "177Hf", "quadrupole_coupling_size_MHz": 105, "highest_NQR_line_MHz": 22.5}, "Cu": {"Vzz_1e21_V_per_m2": 0.16, "asymmetry": 0.0, "Vzz_axis": "along c", "isotope": "63Cu", "quadrupole_coupling_size_MHz": 0.827, "highest_NQR_line_MHz": 0.414}, "Ga": {"Vzz_1e21_V_per_m2": -3.68, "asymmetry": 0.0, "isotope": "69Ga", "quadrupole_coupling_size_MHz": 15.2, "highest_NQR_line_MHz": 7.61}, "Ge": {"Vzz_1e21_V_per_m2": 13.3, "asymmetry": 0.0, "isotope": "73Ge", "quadrupole_coupling_size_MHz": 63.0, "highest_NQR_line_MHz": 10.5}}}, "ground_state": {"method": "r²SCAN", "program": "dft", "energy_above_hull_meV_per_atom": 57, "magnetic_order": "none"}, "notes_on_the_results": {"notes": ["By Löwdin's projections, Cu's d orbitals hold 9.69 electrons, and dxy + dx²−y² − (dxz + dyz)/2 − dz² is +0.04, with z along the axis of Vzz. These counts move charge from anions to cations, so they compare only between sites with like neighbours, and to about 0.03 electron. A positive imbalance makes Vzz more positive, but uneven p orbitals, which aren't counted, often outweigh it.", "At Hf, Ga and Ge, a coarser mesh of k-points may change the gradient by up to a quarter, or by 0.04 × 10²¹ V/m² where it is small."]}, "run_times": {"this_property": ["r²SCAN single point with electric field gradients (8 atoms, 3,072 k-points): 24 s on 16 vCPUs (AMD EPYC).", "r²SCAN single point with electric field gradients (8 atoms, 1,440 k-points): 38 s on 4 vCPUs (AMD EPYC).", "r²SCAN single point (8 atoms, 648 k-points): 29 s on 4 vCPUs (AMD EPYC).", "Together these used 11 vCPU-minutes."]}}